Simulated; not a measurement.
{"step": "Ru(CH2CHCH2)2(cod)* → Ru(CH2CHCH2)(CH2CHCH)(cod)* + H*", "abbreviations": {"cod": "1,5-cyclooctadiene, C8H12"}, "face": "Ru(0001)", "about": "Part of a network of reactions for the thermal atomic layer deposition of Ru on itself. The slab was cut from the crystal at rev-vdW-DF2's lattice (a = 2.711, c = 4.276 Å), and is 6.4 Å thick, with its lowest 50% of atoms held. In rev-vdW-DF2's tests of this slab with Cl, CO and an adatom, a finer k-mesh than the energies' moved an energy of adsorption by up to 0.01 eV (0.5%), a wider cell (where the site was the same) by 0.01 eV (0.6%), and more held layers by 0.07 eV (3.3%), where the percentages are of those energies' mean size.", "method": "Plane-wave PAW DFT in our DFT code. rev-vdW-DF2 made the structures and vibrations, from starts that learned potentials proposed, and r²SCAN+rVV10, optB88-vdW and RPBE are single points on those structures. optB88-vdW is close kin to rev-vdW-DF2, so their agreement shows little, and RPBE has no dispersion, so it binds large fragments too weakly. A star marks what is adsorbed. Each fragment is alone in its cell on a clean face, where a film that grows is crowded and rough. Energies are electronic, with no zero-point energy unless they say so. The slab is Ru100, with its lowest 50 atoms held, in a cell of 1.59 nm² by 27.5 Å, with a dipole correction. Its k-mesh is 2×2 shifted for structures and 3×3 shifted for energies, which are extrapolated from a Gaussian smearing of 0.2 eV. Each energy had a search for lower electronic states. rev-vdW-DF2's also tested for a magnet, and the other methods have spin only where it found one. Wavenumbers are with the slab held still, so by the reduced mass the stretch of a bond to one of its atoms is too low, by up to about half where that atom is much the lighter. Reactants and products are each at their lowest found, and apart, from runs that aren't among those timed here. For a metal complex that any cycle doses, a whole silane, H2, O2, O3 and N2O, that is only among the forms in which it lands from the gas. Free molecules and solids were relaxed in rev-vdW-DF2 too, in cells and meshes of their own, and each method has one cutoff for them and the slab. Atoms count as bonded within 1.22 times the sum of their covalent radii plus 0.1 Å, and hollows of different stacking aren't told apart.", "search": "The learned potential PET-MAD began 18 scans and 40 guesses with the bonds half made, and refined the lowest, which it also tried at 24 other places. Another learned potential climbed from 32 copies of the lowest tops. DFT tried 3 of the lowest paths, and a lower one may exist. Moves between sites and conformers are taken to be faster than the step. One calculator jumped between all these structures, which is the likely cause of any warning on its trajectory's energy.", "known_errors": ["Against 15 barriers of small molecules on Ru, Rh, Ir and NiAl, derived from measurements (three are those of functionals that match molecular beams, one of them RPBE), the mean absolute error was 0.41 eV (46% of the mean size) in rev-vdW-DF2, 0.50 (55%) in r²SCAN+rVV10, 0.35 (39%) in optB88-vdW and 0.16 (18%) in RPBE. On average rev-vdW-DF2 put the 7 from the gas 0.56 eV (77%) too low, the 5 splittings on the surface 0.29 eV (31%) too low and the 3 recombinations 0.28 eV (22%) too high. In rev-vdW-DF2, 29 differences between them of over 0.2 eV (0.87 on average) were 58% off, and 86% had the right sign. So rev-vdW-DF2 missed our pass mark (0.2 eV and 25%, with differences under 50% off and 85% right in sign). RPBE met it. Trends between faces are barely tested. No measured case had a halogen, a precursor or a large ligand, or was on Mo or a silicide.", "In all 26 whole reactions that were checked against tabulated enthalpies (of metal halides, carbonyls and RuO₄), all four methods put the way from the gaseous precursor to the film too far uphill, by a mean 1.6 to 1.9 eV a molecule (47% to 57% of the mean size). Their spread doesn't show this error, and how it's shared among the steps is unknown.", "A random 162 steps were searched again on PET-MAD alone, about three times as hard and from another seed. In rev-vdW-DF2 its top was over 0.1 eV lower (about 14% of a typical barrier) in 24, and that much higher in 11. Only 10 of the lower ones were converged saddles that lead to the products, and those were at most 0.5 eV lower.", "As a test of the program alone, VASP made r²SCAN+rVV10 single points on the same structures for 1099 steps of smaller fragments without spin. Its barriers differed from our DFT code's by a mean 0.004 eV (0.6% of their mean size), and by at most 0.03."], "outcome": "The top is a saddle that was converged on DFT's forces, with a negative curvature along its mode. DFT relaxations from its two sides gave the structures before and after it. Those could stop at 0.05 eV/Å, so either may be a shelf and no true minimum.", "top_above_the_reactants_eV": {"rev-vdW-DF2": 0.21, "r²SCAN+rVV10": 0.23, "optB88-vdW": 0.25, "RPBE": 0.24, "range": "0.04 eV, 17% of their mean size (0.04 eV without RPBE)"}, "top_above_the_free_molecule_eV": {"rev-vdW-DF2": -1.26, "r²SCAN+rVV10": -1.66, "optB88-vdW": -1.2, "RPBE": 0.72, "range": "2.38 eV, 197% of their mean size (0.46 eV without RPBE)", "signs": "differ, but only by RPBE's"}, "reaction_energy_eV": {"rev-vdW-DF2": -2.58, "r²SCAN+rVV10": -2.92, "optB88-vdW": -2.2, "RPBE": -1.27, "range": "1.65 eV, 74% of their mean size (0.72 eV without RPBE)", "signs": "agree"}, "rates": {"about": "By transition-state theory, at kT/h over the highest in free energy of the top and the two sides, with no tunnelling, diffusion or count of equivalent paths. Where two fragments meet, a constant is per site, and is to be multiplied by both coverages. The adsorbate's atoms vibrate harmonically on a rigid slab, with imaginary modes and those under 50 cm⁻¹ raised to that, which understates the entropy of what is loosely bound.", "°C": [200, 300, 400], "forward": {"rev-vdW-DF2_zero_point_change_to_the_top_eV": -0.13, "rev-vdW-DF2_prefactor_over_the_top_at_300_°C_per_s": "4.7e+12", "log10_rate_constant_per_s": {"rev-vdW-DF2": [11.8, 12.0, 12.2], "r²SCAN+rVV10": [11.6, 11.8, 12.0], "optB88-vdW": [11.3, 11.6, 11.8], "RPBE": [11.5, 11.7, 11.9], "range": [0.5, 0.4, 0.4], "range_without_RPBE": [0.5, 0.4, 0.4]}}, "backward": {"rev-vdW-DF2_zero_point_change_to_the_top_eV": 0.22, "rev-vdW-DF2_prefactor_over_the_top_at_300_°C_per_s": "3.1e+13", "log10_rate_constant_per_s": {"rev-vdW-DF2": [-18.5, -12.9, -9.0], "r²SCAN+rVV10": [-22.3, -16.1, -11.7], "optB88-vdW": [-15.0, -10.0, -6.5], "RPBE": [-4.9, -1.7, 0.6], "range": [17.4, 14.4, 12.3], "range_without_RPBE": [7.3, 6.1, 5.2]}}, "from_the_gas": {"about": "Of an ideal gas that is trapped at every collision, and then either leaves or takes this step, on 15 sites a nm².", "collisions_per_site_and_s_at_10_Pa": [4700.0, 4300.0, 4000.0], "log10_chance_per_collision": {"rev-vdW-DF2": [0.0, 0.0, 0.0], "r²SCAN+rVV10": [0.0, 0.0, 0.0], "optB88-vdW": [0.0, 0.0, 0.0], "RPBE": [-10.7, -9.6, -8.8], "range": [10.7, 9.6, 8.8], "range_without_RPBE": [0.0, 0.0, 0.0]}}}, "in_rev-vdW-DF2": {"apart": {"Ru(CH2CHCH2)2(cod)*": "C to 2 Ru; H to 1 Ru; C to 1 Ru", "Ru(CH2CHCH2)(CH2CHCH)(cod)*": "Ru to 3 Ru; C to 1 Ru (×6); H to 1 Ru (×2); C to 2 Ru", "H*": "H to 3 Ru"}, "along_the_path": {"before": {"eV_against_the_top_on_the_structures_mesh": -0.19, "parting_C15–H16_Å": 1.16, "bonded": "C to 1 Ru; C to 3 Ru; H to 1 Ru (×2)"}, "top": {"eV_against_the_top_on_the_structures_mesh": 0.0, "parting_C15–H16_Å": 1.54, "bonded": "C to 1 Ru; C to 3 Ru; H to 1 Ru (×2)"}, "after": {"eV_against_the_top_on_the_structures_mesh": -0.7, "parting_C15–H16_Å": 3.05, "bonded": "C to 1 Ru; C to 3 Ru; H to 3 Ru; H to 1 Ru"}}, "at_the_top": {"bonds_to_the_slab_Å": {"C13–Ru(s)": [2.38], "C15–Ru(s)": [2.08, 2.24, 2.26], "H16–Ru(s)": [1.68], "H17–Ru(s)": [1.95]}, "own_bonds_Å": {"Ru1–C2": 2.2, "Ru1–C5": 2.17, "C2–C5": 1.42, "Ru1–C7": 2.23, "C5–C7": 1.41, "Ru1–C10": 2.16, "Ru1–C13": 2.27, "C10–C13": 1.44, "C13–C15": 1.46, "C15–H17": 1.16, "Ru1–C18": 2.23, "Ru1–C20": 2.23, "C18–C20": 1.41, "C20–C22": 1.5, "C22–C25": 1.53, "Ru1–C28": 2.24, "C25–C28": 1.52, "Ru1–C30": 2.21, "C28–C30": 1.41, "C30–C32": 1.51, "C18–C35": 1.52, "C32–C35": 1.54}, "bader_charge_e": -0.19, "bader_charges_e": {"Ru1": 0.73, "C2": -0.1, "C5": -0.07, "C7": -0.12, "C10": -0.12, "C13": -0.15, "C15": -0.39, "C18": -0.1, "C20": -0.11, "C22": 0.04, "C25": 0.04, "C28": -0.14, "C30": -0.08, "C32": 0.06, "C35": 0.05}, "work_function_eV": {"clean": 5.29, "with_it": 4.23}, "d_band_centre_of_the_bonded_atoms_when_clean_eV": -1.46, "largest_move_of_a_slab_atom_Å": 0.1, "wavenumbers_cm-1": "817i 30 37 49 65 82 106 145 176 191 208 221 240 259 268 280 297 311 322 336 345 371 376 397 405 437 457 469 477 498 561 574 608 678 683 767 772 779 783 795 815 821 828 849 855 874 876 910 919 935 942 960 969 971 977 986 989 999 1006 1055 1060 1080 1119 1154 1157 1170 1173 1201 1205 1207 1211 1228 1261 1284 1294 1319 1337 1345 1355 1357 1393 1415 1428 1434 1455 1458 1464 1466 1486 1780 2334 2625 2828 2901 2905 2952 2959 2964 2980 2987 2989 3009 3013 3028 3029 3034 3040 3041 3064 3098 3110", "structure_Å": "Ru1 0.00 0.00 4.18; C2 -0.68 -0.98 6.03; H3 0.07 -0.82 6.80; H4 -1.71 -0.78 6.35; C5 -0.48 -1.95 5.01; H6 -1.35 -2.42 4.54; C7 0.79 -2.07 4.40; H8 0.88 -2.68 3.50; H9 1.70 -2.01 5.00; C10 -1.97 -0.12 3.30; H11 -2.35 0.87 3.01; H12 -2.71 -0.74 3.81; C13 -1.11 -0.81 2.37; H14 -1.03 -1.90 2.44; C15 -0.11 -0.12 1.56; H16 1.27 -0.79 1.76; H17 0.00 0.99 1.88; C18 1.78 0.55 5.41; H19 2.09 -0.35 5.95; C20 2.14 0.62 4.05; H21 2.71 -0.21 3.63; C22 2.27 1.91 3.30; H23 3.25 2.38 3.47; H24 2.28 1.66 2.20; C25 1.12 2.90 3.55; H26 1.37 3.60 4.36; H27 0.99 3.53 2.65; C28 -0.20 2.20 3.83; H29 -0.97 2.37 3.06; C30 -0.68 1.88 5.12; H31 -1.76 1.82 5.25; C32 0.08 2.17 6.39; H33 -0.01 3.25 6.64; H34 -0.41 1.63 7.22; C35 1.56 1.76 6.31; H36 2.18 2.59 5.96; H37 1.93 1.52 7.32; Ru(s) -1.61 -0.82 0.04; Ru(s) -0.24 1.53 0.01; Ru(s) 1.17 -0.86 0.09"}}, "notes": ["Ru(CH2CHCH2)2(cod)* is taken as it lands from the gas, with no full bond from its Ru to the slab. A form with one may be much lower, and may be the one in which it lands on another face.", "Whatever has over nine atoms other than H is in a wider cell than the rest. Each energy is taken against its own cell's clean slab.", "In RPBE the reactant lies above the free molecule at this structure, so that method's rates here mean little."], "doubts": ["Some of these results are doubtful; see the notes after them."], "notes_on_the_results": {"doubts": ["On PET-MAD the molecule broke as it landed in 13 of 112 tries, so it probably also has a faster way to split than this one."]}, "run_times": ["a search for a fragment's poses with the learned potential PET-MAD (137 atoms): 1,658 s on 16 vCPUs (Intel Xeon).", "a search for a step's saddles with the learned potential PET-MAD (137 atoms): 1,523 s on 16 vCPUs (Intel Xeon).", "rev-vdW-DF2 search for a saddle and its ends in our DFT code, with the learned potential PET-MAD choosing the steps, 2 runs (137 atoms): 2,493 to 4,734 s each on 16 vCPUs (Intel Xeon).", "rev-vdW-DF2 relaxation of a slab in our DFT code (100 atoms): 82 s on 16 vCPUs (AMD EPYC).", "rev-vdW-DF2 single point on a slab in our DFT code, with a search for lower electronic states, 3 runs (100 to 137 atoms): 43 to 1,888 s each on 16 vCPUs (AMD EPYC, Intel Xeon).", "r²SCAN+rVV10 single point on a slab in our DFT code, with a search for lower electronic states, 2 runs (100 to 137 atoms): 330 to 437 s each on 16 vCPUs (AMD EPYC).", "optB88-vdW single point on a slab in our DFT code, with a search for lower electronic states, 2 runs (100 to 137 atoms): 94 to 401 s each on 16 vCPUs (AMD EPYC, Intel Xeon).", "RPBE single point on a slab in our DFT code, with a search for lower electronic states, 2 runs (100 to 137 atoms): 73 to 155 s each on 16 vCPUs (AMD EPYC).", "searches for saddles and their ends with a learned potential, and not DFT (137 atoms): 14 s on one shared H100.", "rev-vdW-DF2 force constants of an adsorbate by finite differences in our DFT code, 7 runs (137 atoms): 1,242 to 4,911 s each on 16 vCPUs (AMD EPYC, Intel Xeon)."]}